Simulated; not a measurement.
{"material": "Cu₄Al", "family": "alloyed compounds of solder joints and wire bonds", "design": {"compound": "Cu4Al", "pad_additive": "none", "pad_percent": 40, "solder_additive": "none", "solder_percent": 50}, "formula": "Cu4Al", "started_from": "a structure of the plain compound from a list of calculated crystals, which a learned potential may have relaxed", "space_group_of_that_start": "P2_13", "method": "r²SCAN, at 0 K, with the cell and atoms relaxed and without spin–orbit coupling", "check_against_measurements": {"summary": "For plain compounds the change of volume passed its check against diffraction, where differences between two missed by 1.6 percentage points (root mean square, 106 crystals), or 2.1 for those of Fe and Co (19). So did an additive's effect on it in alloys without Fe or Co, missing by 0.8 in 10 series. The heat was compared with calorimetry on 52 crystals, and on 11 additions, whose effects it missed by 3.7 kJ for each mole of atoms, against a bar of 2.5, and the energy above rivals is unchecked.", "properties": {"change of volume": {"bar": "missed, with an error in an additive's effect of 1.01 percentage points in alloys with Fe or Co, the only ones that missed, against a bar of 1 and 1.7 for predicting no change", "least_change_taken_as_resolved": "2.2 percentage points"}, "heat of reaction": {"bar": "missed, with an error in a change of 11 kJ for each mole of atoms, against a bar of 8 and 27 for predicting no change", "least_change_taken_as_resolved": "11.1 kJ/mol of atoms"}}}, "warnings": "The compound is in the lowest of the ordered structures that were tried, which isn't always the one that is known, and it may form only when hot or under pressure. Most measured compounds of Cu, Ni, Fe and Co give out more heat than is calculated, so a positive heat needn't mean that one doesn't form. The rivals are the elements and a list of binary compounds, calculated in the same way, with no solid solutions or ternary compounds. Phonons aren't tested.", "volume_change_on_forming_from_the_solid_elements_percent": -1.2, "heat_of_formation_kJ_per_mole_of_atoms": -12.02, "energy_above_its_rivals_kJ_per_mole_of_atoms": 3.56, "rivals_lowest_mixture_by_shares_of_the_atoms": {"Cu": 0.2, "Cu3Al": 0.8}, "largest_move_of_an_atom_on_relaxing_angstrom": 0.01, "largest_strain_of_the_cells_shape_percent": 0.0, "passes_the_test_of_stability": true, "test_of_stability": "On relaxing, no atom moves by over 0.6 Å and the cell's shape strains by at most 12%. The crystal also lies at most 5 kJ for each mole of atoms above its rivals, or, if the compound without additives already lies above its own rivals, at most 5 kJ more than that.", "volume_cubic_angstrom_per_atom": 12.187, "density_g_per_cm3": 7.662, "structure_before_relaxing": {"cell_angstrom": [[6.3037, 0.0, 0.0], [0.0, 6.3037, 0.0], [0.0, 0.0, 6.3037]], "symbols": ["Al", "Al", "Al", "Al", "Cu", "Cu", "Cu", "Cu", "Cu", "Cu", "Cu", "Cu", "Cu", "Cu", "Cu", "Cu", "Cu", "Cu", "Cu", "Cu"], "fractional_positions": [[0.44002, 0.94002, 0.55998], [0.94002, 0.55998, 0.44002], [0.55998, 0.44002, 0.94002], [0.05998, 0.05998, 0.05998], [0.80874, 0.30874, 0.19126], [0.30874, 0.19126, 0.80874], [0.19126, 0.80874, 0.30874], [0.69126, 0.69126, 0.69126], [0.04818, 0.87581, 0.70115], [0.29885, 0.54818, 0.62419], [0.37581, 0.79885, 0.95182], [0.54818, 0.62419, 0.29885], [0.79885, 0.95182, 0.37581], [0.87581, 0.70115, 0.04818], [0.95182, 0.37581, 0.79885], [0.70115, 0.04818, 0.87581], [0.62419, 0.29885, 0.54818], [0.45182, 0.12419, 0.20115], [0.20115, 0.45182, 0.12419], [0.12419, 0.20115, 0.45182]]}, "structure_after_relaxing": {"cell_angstrom": [[6.2466, 0.0, 0.0], [0.0, 6.2466, 0.0], [0.0, 0.0, 6.2466]], "symbols": ["Al", "Al", "Al", "Al", "Cu", "Cu", "Cu", "Cu", "Cu", "Cu", "Cu", "Cu", "Cu", "Cu", "Cu", "Cu", "Cu", "Cu", "Cu", "Cu"], "fractional_positions": [[0.43982, 0.93982, 0.56018], [0.93982, 0.56018, 0.43982], [0.56018, 0.43982, 0.93982], [0.06018, 0.06018, 0.06018], [0.80866, 0.30866, 0.19134], [0.30866, 0.19134, 0.80866], [0.19134, 0.80866, 0.30866], [0.69134, 0.69134, 0.69134], [0.04761, 0.87527, 0.70077], [0.29923, 0.54761, 0.62473], [0.37527, 0.79923, 0.95239], [0.54761, 0.62473, 0.29923], [0.79923, 0.95239, 0.37527], [0.87527, 0.70077, 0.04761], [0.95239, 0.37527, 0.79923], [0.70077, 0.04761, 0.87527], [0.62473, 0.29923, 0.54761], [0.45239, 0.12473, 0.20077], [0.20077, 0.45239, 0.12473], [0.12473, 0.20077, 0.45239]]}, "unused_percentage": "Where the design's additive is \"none\", nothing is added, and the percentage beside it has no effect.", "run_times": ["r²SCAN relaxation of the cell, 2 runs (20 atoms): 32 to 48 s each on 16 vCPUs (AMD EPYC, Intel Xeon).", "r²SCAN bands in the DFT code (20 atoms): 25 s on 16 vCPUs (AMD EPYC)."]}